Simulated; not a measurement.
{"formula": "V2GaSn2", "space_group": "Cmce", "property": "plasma frequency and Fermi velocity", "method": {"name": "r²SCAN", "program": "The DFT code and BoltzTraP2 26.3.1", "known_error": "In our tests on 28 metals, its plasma frequencies missed the measured ones by 13% in the median and were mostly too high, most of all in the magnets Fe and FeSn, at 1.7 and 2.6 times the measured."}, "notes": ["BoltzTraP2 interpolated the bands from 1836 irreducible k-points. The sums over the Fermi surface are at 300 K, without spin–orbit coupling. The plasma frequency is Drude's, unscreened. All electrons are taken to have one mean free path λ, which isn't calculated. Correlations that make electrons heavier are left out.", "These are the figures of the magnetic order that is given, and can change much with that order.", "The remaining notes are on the crystal's structure and ground state.", "r²SCAN puts grey tin, the reference for Sn, about 0.1 eV per atom too far below white tin, the metal (against the real difference in Mehl et al., arXiv:2010.07168). So a metal's formation energy can be about 0.1 eV too high for each Sn atom, as our fit to measured intermetallics also finds, with a wide scatter. That changes its energy above the hull only where elemental Sn is a competing phase."], "caution": "The crystal's structure or ground state is in some doubt; see the notes after the results.", "structure": {"cell": {"a": 5.613, "b": 18.791, "c": 6.761}, "sites": [["V", "8e", 0.25, 0.1586, 0.25], ["V", "8f", 0, 0.0747, 0.5249], ["Ga", "8e", 0.25, 0.0158, 0.25], ["Sn", "8f", 0, 0.1102, 0.9224], ["Sn", "8f", 0, 0.2221, 0.5746]], "relaxed_in": "r²SCAN", "starting_structure": "a measured one from the Crystallography Open Database"}, "values": {"plasma_frequency_eV": 1.1, "rms_fermi_velocity_1e5_m_per_s": 1.76, "resistivity_times_mean_free_path_1e-16_ohm_m2": 77.8, "lowest_plasma_frequency_eV": 0.7, "highest_plasma_frequency_eV": 1.37, "resistivity_times_mean_free_path_along_best_axis_1e-16_ohm_m2": 54.1, "resistivity_times_mean_free_path_along_worst_axis_1e-16_ohm_m2": 158}, "ground_state": {"method": "r²SCAN", "program": "dft", "energy_above_hull_meV_per_atom": 31, "magnetic_order": "antiferromagnetic"}, "notes_on_the_results": {"notes": ["The plasma frequency is 1.37 eV along c, 1.14 along a and 0.70 along b, with a root mean square of 1.10.", "The resistivity times λ is 54.1 × 10⁻¹⁶ Ω m² along c, 72.6 along a and 158 along b, with a harmonic mean of 77.8.", "The remaining notes are on the crystal's structure and ground state.", "Only some starts reach its moments, and DFT often gives such a metal moments that the real one lacks, so this one's may not be real."]}, "run_times": {"this_property": ["r²SCAN single point with band energies, 13 runs (20 atoms, 270 k-points, spin-polarised): from 87 s (bands at 50 k-points) to 4.2 min (bands at 459 k-points) on 16 vCPUs (AMD EPYC), summing to 43 min.", "BoltzTraP2, band interpolation and Boltzmann transport, 5 runs (20 atoms, 14 bands): from 2 s (50 irreducible k-points) to 18 s (1,836 irreducible k-points) on 4 vCPUs (AMD EPYC), summing to 31 s.", "Together these used 12 vCPU-hours."]}}